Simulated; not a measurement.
{"formula": "Y2Zn5Sn", "space_group": "Cmcm", "property": "relaxed structure and formation energy", "method": {"name": "r²SCAN", "program": "dft", "known_error": "On alloys and other crystals with few anions or none in our tests, it missed measured formation enthalpies by 0.05 eV per atom and volumes by 1.5% on average. Its competing phases and elements may have used any of our builds. Put on one zero, their energies agreed within 0.13 meV per atom in nine of ten, but about one magnetic run in fifty ended in another state."}, "notes": ["A learned potential took the relaxation's first steps, and DFT finished it. No distortion of lower symmetry was looked for, except any that an order of spins or orbitals brings, so the crystal may be unstable against one.", "The values with spin–orbit coupling rest on a further run, with no atom moved. All the others leave it out.", "The hull is built from a list of measured and predicted phases of these elements, in the same method. Most of those were relaxed by a learned potential and then loosely by DFT, which in a few left the potential's cell as it was.", "In our tests the cohesive energies of 22 transition metals missed by 0.4 eV per atom on average, and a compound carries its elements' errors in proportion.", "The states at the Fermi level are averaged over about 0.1 eV.", "A label such as Y1 counts that element's sites, in the structure's order.", "The formation energy is relative to hcp Y (ferromagnetic in r²SCAN, unlike the real metal; the moments lower that metal by about 40 meV per Y atom), hcp Zn and grey Sn.", "Our list of phases has no other structure of this formula, so none was compared.", "r²SCAN puts grey tin, the reference for Sn, about 0.1 eV per atom too far below white tin, the metal (against the real difference in Mehl et al., arXiv:2010.07168). So a metal's formation energy can be about 0.1 eV too high for each Sn atom, as our fit to measured intermetallics also finds, with a wide scatter. That changes its energy above the hull only where elemental Sn is a competing phase."], "values": {"formation_energy_eV_per_atom": -0.502, "energy_above_hull_meV_per_atom": 0, "cohesive_energy_eV_per_atom": 2.86, "band_gap_eV": 0.0, "states_at_fermi_level_per_eV_per_atom": 0.34, "unenhanced_sommerfeld_coefficient_mJ_per_K2_per_mol_of_atoms": 0.81, "density_g_per_cm3": 6.67, "volume_Å3_per_atom": 19.41, "magnetic_order": "none", "formation_energy_with_spin_orbit_eV_per_atom": -0.502, "band_gap_with_spin_orbit_eV": 0.0, "states_at_fermi_level_with_spin_orbit_per_eV_per_atom": 0.34, "dimensions_of_bonding": 3, "is_polar": false, "nearest_neighbours_Å": {"Zn–Zn": 2.48, "Zn–Sn": 2.61, "Y–Zn": 3.03}, "neighbours": {"Y1": "10 Zn (2 at 3.17, 4 at 3.32 and 4 at 3.57 Å) and 4 Sn at 3.21 Å", "Y2": "13 Zn at 3.03 to 3.31 Å and 2 Sn at 3.24 Å", "Zn1": "6 Zn (2 at 2.51 and 4 at 2.79 Å), 1 Sn at 2.61 Å and 5 Y (1 at 3.03 and 4 at 3.57 Å)", "Zn2": "6 Zn at 2.48 to 2.79 Å and 4 Y (2 at 3.07, 1 at 3.17 and 1 at 3.22 Å)", "Zn3": "4 Zn (2 at 2.48, 1 at 2.51 and 1 at 2.66 Å), 1 Sn at 2.67 Å and 5 Y (2 at 3.08, 1 at 3.31 and 2 at 3.32 Å)", "Sn": "3 Zn (1 at 2.61 and 2 at 2.67 Å) and 6 Y (4 at 3.21 and 2 at 3.24 Å)"}, "shortest_distances_of_other_pairs_Å": {"Y–Y": 3.96}, "lowest_mixture_of_other_formulas": [{"formula": "Y3Zn11", "space_group": "Immm", "share_of_atoms": 0.438, "formation_energy_eV_per_atom": -0.381, "structure_is_from": "the Materials Project"}, {"formula": "YZnSn", "space_group": "P6_3/mmc", "share_of_atoms": 0.375, "formation_energy_eV_per_atom": -0.685, "structure_is_from": "the Materials Project"}, {"formula": "YZn5", "space_group": "P6/mmm", "share_of_atoms": 0.188, "formation_energy_eV_per_atom": -0.345, "structure_is_from": "the Materials Project"}], "energy_above_that_mixture_meV_per_atom": -13}, "structure": {"cell": {"a": 4.305, "b": 16.138, "c": 8.939}, "sites": [["Y", "4a", 0, 0, 0], ["Y", "4c", 0, 0.2023, 0.25], ["Zn", "4c", 0, 0.3902, 0.25], ["Zn", "8f", 0, 0.1868, 0.6089], ["Zn", "8f", 0, 0.3435, 0.5183], ["Sn", "4c", 0, 0.5521, 0.25]], "relaxed_in": "r²SCAN", "before_relaxation": {"source": "a calculated one from the Alexandria database", "space_group": "Cmcm", "cell": {"a": 4.341, "b": 16.247, "c": 9.032}, "sites": [["Y", "4a", 0, 0, 0], ["Y", "4c", 0, 0.2014, 0.25], ["Zn", "4c", 0, 0.3896, 0.25], ["Zn", "8f", 0, 0.1877, 0.6087], ["Zn", "8f", 0, 0.3446, 0.5195], ["Sn", "4c", 0, 0.5511, 0.25]]}}, "notes_on_the_results": {"notes": ["The relaxed crystal is itself among the listed phases, one built by analogy with a form of Ce₂Zn₅Sn.", "No lower state came from starting with parallel or opposed spins."]}, "run_times": {"relaxation_and_ground_state": ["The learned potential PET-MAD, first guess at the structure, which DFT may not use (16 atoms): 13 s on 4 vCPUs (AMD EPYC).", "r²SCAN single point, 3 runs (16 atoms): from 16 s (120 k-points, light settings) to 25 s (48 k-points, spin-polarised) on 4 vCPUs (AMD EPYC), summing to 57 s.", "r²SCAN single point, 9 runs: from 10 s to 22 s (both of those: 16 atoms, 120 k-points, spin-polarised, light settings) on 16 vCPUs (AMD EPYC), summing to 2.2 min.", "r²SCAN relaxation (16 atoms, 144 k-points, 5 steps): 11 s on 16 vCPUs (AMD EPYC).", "r²SCAN single point with band energies (16 atoms, 160 k-points, bands at 133 k-points): 22 s on 16 vCPUs (AMD EPYC).", "r²SCAN single point with density of states (16 atoms, 80 k-points, 640-point k-mesh for the density of states): 17 s on 16 vCPUs (AMD EPYC).", "r²SCAN+SOC single point with density of states (16 atoms, 80 k-points, 640-point k-mesh for the density of states): 58 s on 16 vCPUs (AMD EPYC).", "Together these used 69 vCPU-minutes."]}}